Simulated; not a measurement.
{"formula": "Mn2SiO4", "space_group": "Pnma", "property": "magnetic ordering temperature, exchange couplings and magnons", "method": {"name": "r²SCAN+U (U = 1.7 eV on Mn) fit to collinear orders' energies, with a classical Monte Carlo", "program": "The DFT code and UppASD 6.0.2", "known_error": "On oxides and fluorides with a U it was mostly too low, and came within a quarter of the measured ordering temperature for 7 of 9 in our first test but only 1 of 11 in a second, where it gave 0.1 to 2 times the measured one, and it was far too high for a ferromagnetic iodide."}, "notes": ["These values belong to the calculated collinear order, which may well not be the real one, and another order would have others.", "The couplings are from the energies of collinear orders, with the relaxed crystal held. 25 runs were made, in cells of up to 56 atoms. The k-meshes have 16 to 36 points.", "The Curie–Weiss temperature is much rougher than an ordering temperature, and can have the wrong sign where couplings compete.", "A coupling's neighbours are the number of such pairs that an atom of its first site has, on average.", "With the same couplings, quantum spins S would have mean-field and Curie–Weiss temperatures (S + 1)/S times as large as these classical ones.", "With a U the couplings and magnons may still be too strong. Classical spins order too low, which can hide that in the temperature.", "An element's sites are numbered as they come in the structure.", "The remaining notes are on the crystal's structure and ground state.", "In our tests on oxides of divalent Mn or Ni, the gap in r²SCAN with a U was mostly too narrow, by up to 1.8 eV.", "r²SCAN+U can choose the wrong magnetic order, or give one to a crystal that really has none."], "caution": "Some of these results are doubtful; see the notes after them.", "values": {"neel_temperature_K": 47, "mean_field_temperature_K": 76, "curie_weiss_temperature_K": -117, "model_keeps_the_order": null, "magnon_bandwidth_meV": null, "mean_spins_with_what_they_induce_μB": {"Mn1": 5.0, "Mn2": 5.0}, "chief_couplings": [{"pair": "Mn1–Mn1", "distance_Å": 3.14, "neighbours": 2, "spins": "parallel", "J_meV": -4.62}, {"pair": "Mn1–Mn1", "distance_Å": 5.83, "neighbours": 4, "spins": "opposed", "J_meV": -0.12}, {"pair": "Mn1–Mn2", "distance_Å": 3.68, "neighbours": 2, "spins": "opposed", "J_meV": -3.65}, {"pair": "Mn1–Mn2", "distance_Å": 3.77, "neighbours": 2, "spins": "opposed", "J_meV": -4.95}, {"pair": "Mn1–Mn2", "distance_Å": 5.57, "neighbours": 2, "spins": "parallel", "J_meV": -0.44}, {"pair": "Mn2–Mn2", "distance_Å": 4.03, "neighbours": 4, "spins": "opposed", "J_meV": -3.13}, {"pair": "Mn2–Mn2", "distance_Å": 5.6, "neighbours": 2, "spins": "parallel", "J_meV": -1.08}]}, "measured": ["Measured: Curie-Weiss temperature -163 K (orthorhombic).", "Measured: Néel temperature 50 K (orthorhombic)."], "structure": {"cell": {"a": 10.586, "b": 6.273, "c": 4.903}, "sites": [["Mn", "4a", 0, 0, 0], ["Mn", "4c", 0.219, 0.25, 0.486], ["Si", "4c", 0.4034, 0.25, 0.9269], ["O", "4c", 0.0467, 0.25, 0.7105], ["O", "4c", 0.4063, 0.25, 0.2575], ["O", "8d", 0.164, 0.5415, 0.2867]], "relaxed_in": "r²SCAN+U (U = 1.7 eV on Mn)", "starting_structure": "a measured one from the Crystallography Open Database"}, "ground_state": {"method": "r²SCAN+U", "program": "dft", "energy_above_hull_meV_per_atom": 0, "magnetic_order": "antiferromagnetic"}, "notes_on_the_results": {"notes": ["They are fitted to E = −Σ J e·e over pairs of unit vectors, so a positive J favours parallel spins. There are 16 couplings, out to 5.9 Å, which take in those of longer bonds. Of the couplings, 9 are too small to tell from none, and taken as none. The fit misses the energies by 0.17 meV per spin, where those energies span 24 meV per spin.", "All of one atom's couplings add up to: Mn1 +7.55, Mn2 +26.7 meV. In such a sum each counts as positive where it favours this order. In the model, parallel spins lie 24 meV per spin above this order, with the structure held.", "Cooled in UppASD, the model ends in a spiral or canted state, 0.06 meV per spin below this order. That gain is 0.7% of the cooled state's energy. In that state the Mn1–Mn1 pairs at 3.14 Å that are parallel in this order have a mean cosine of +0.56, and the Mn1–Mn2 pairs at 3.77 Å that are opposed in this order have a mean cosine of −0.88. The gain is under twice what the fit misses its own energies by, so it doesn't show which state is really lower.", "In a classical Monte Carlo (UppASD) the cooled state orders at 47 K, against 76 K in mean field. That state isn't the collinear order that was calculated, but is nearly level with it and has no net moment either, so its temperatures are taken for the crystal's."]}, "run_times": {"this_property": ["r²SCAN+U single point, 23 runs (spin-polarised): from 8 s (28 atoms, 36 k-points) to 28 s (56 atoms, 16 k-points) on 16 vCPUs (AMD EPYC), summing to 7.0 min.", "r²SCAN+U single point, 2 runs (28 atoms, 36 k-points, spin-polarised): 20 to 23 s each on 4 vCPUs (AMD EPYC).", "UppASD, classical Heisenberg Monte Carlo temperature scan with the model's ground state (8 spins and 48 couplings per cell, supercells of some thousands of spins): 47 s on 16 vCPUs (AMD EPYC).", "Together these used 2.1 vCPU-hours."]}}